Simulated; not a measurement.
{"formula": "CsTlIBr", "space_group": "R3m", "property": "band gap", "method": {"name": "HSE06, without phonons or spin–orbit coupling, but for the values that name the coupling", "program": "dft", "known_error": "In our tests on ten halides of Tl or Pb, HSE06 without spin–orbit coupling missed the measured gap by 0.3 eV on average, either way."}, "notes": ["The change that spin–orbit coupling makes to the gap is from HSE06 made self-consistent with it.", "In our tests on five halides of Tl or Pb, HSE06's gap with the coupling was 0.4 to 1.0 eV narrower than the measured one.", "Coordinates of k are in the reciprocal axes of the conventional cell."], "values": {"band_gap_eV": 3.86, "gap_type": "direct", "valence_top_at": "zone-boundary point k = (0, 0, 1.5)", "conduction_bottom_at": "zone-boundary point k = (0, 0, 1.5)", "least_direct_gap_eV": 3.86, "band_gap_with_spin_orbit_eV": 3.52, "gap_type_with_spin_orbit": "indirect", "least_direct_gap_with_spin_orbit_eV": 3.55}, "structure": {"cell": {"a": 4.874, "c": 25.944}, "sites": [["Cs", "3a", 0, 0, 0], ["Tl", "3a", 0, 0, 0.157], ["I", "3a", 0, 0, 0.5688], ["Br", "3a", 0, 0, 0.7514]], "relaxed_in": "r²SCAN+rVV10", "starting_structure": "a calculated one from the Alexandria database"}, "ground_state": {"method": "r²SCAN+rVV10", "program": "dft", "energy_above_hull_meV_per_atom": 67, "band_gap_eV": 3.41, "band_gap_with_spin_orbit_eV": 3.07, "magnetic_order": "none"}, "run_times": {"this_property": ["HSE06 single point with band energies, 2 runs (4 atoms, bands at 2 k-points): 11 s (25 k-points) and 20 s (32 k-points) on 16 vCPUs (Intel Xeon).", "HSE06+SOC single point with band energies (4 atoms, 25 k-points, bands at 2 k-points): 1.9 min on 16 vCPUs (Intel Xeon).", "Together these used 39 vCPU-minutes."]}}